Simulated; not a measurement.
{"fragment": "RuO4", "formula": "RuO4", "covered_by": "NH*, 8 in the cell, or 7.9 a nm²", "face": "Ru(0001)", "about": "Part of a network of reactions for the thermal atomic layer deposition of Ru on itself. The slab was cut from the crystal at rev-vdW-DF2's lattice (a = 2.711, c = 4.276 Å), and is 6.4 Å thick, with its lowest 50% of atoms held. In rev-vdW-DF2's tests of this slab with Cl, CO and an adatom, a finer k-mesh than the energies' moved an energy of adsorption by up to 0.01 eV (0.5%), a wider cell (where the site was the same) by 0.01 eV (0.6%), and more held layers by 0.07 eV (3.3%), where the percentages are of those energies' mean size.", "method": "Plane-wave PAW DFT in our DFT code. rev-vdW-DF2 made the structures and vibrations, from starts that learned potentials proposed, and r²SCAN+rVV10, optB88-vdW and RPBE are single points on those structures. optB88-vdW is close kin to rev-vdW-DF2, so their agreement shows little. RPBE has no dispersion, so it binds large fragments too weakly, to the slab and to each other. A star marks what is adsorbed. Energies are electronic, with no zero-point energy unless they say so. PET-MAD ran with D3 dispersion. The slab is Ru64, with its lowest 32 atoms held, in a cell of 1.02 nm² by 22.5 Å, with a dipole correction. Its k-mesh is 2×2 shifted for structures and 3×3 shifted for energies, which are extrapolated from a Gaussian smearing of 0.2 eV. Each energy had a search for lower electronic states. rev-vdW-DF2's also tested for a magnet, and the other methods have spin only where it found one. In a bond or a structure the slab's atoms are marked (s) and the layer's (l), and z is from the slab's highest atom under the layer alone. Atoms count as bonded within 1.22 times the sum of their covalent radii plus 0.1 Å, and hollows of different stacking aren't told apart. Wavenumbers are with the slab held still, so by the reduced mass the stretch of a bond to one of its atoms is too low, by up to about half where that atom is much the lighter. The layer is held still too, so the stretch of a heavy atom's bond to one of its light atoms can be several times too low. The layer's copies are spectators, and whatever the equation names is added to them. Every structure has that same count, which stay whole on the slab but are arranged anew, and its energy is taken against the layer alone, as its own search arranged it, which needn't be the lowest way. What is added can squeeze the spectators into the rest of a small cell, which can cost more than on a wide face at this coverage. Only a metal atom that is added, bare or in a complex, may bond to spectators, and not if one of its ligands is their like. Any other bond to one counts as another species, and so as another step. Whether such a layer would form, or last at a process's temperature, isn't tested here.", "the_layer_alone_in_rev-vdW-DF2": {"copies_by_their_bonds": {"N to 3 Ru": 8}}, "known_errors": ["Against 9 binding energies of H, O and small molecules on Ru, Rh and Ir, derived from measurements, the mean absolute error was 0.33 eV (29% of the mean size) in rev-vdW-DF2, 0.49 (43%) in r²SCAN+rVV10, 0.33 (29%) in optB88-vdW and 0.29 (25%) in RPBE. In rev-vdW-DF2, all of them were too strong. RPBE's error is mostly that of NH₃ and two alkanes, which it binds too weakly or not at all. In rev-vdW-DF2, 7 differences between them of over 0.2 eV (0.61 on average) were 25% off, and 100% had the right sign. So rev-vdW-DF2 missed our pass mark (0.2 eV and 25%, with differences under 50% off and 85% right in sign). Trends between faces are barely tested. No measured case had a halogen, a precursor or a large ligand, or was on Mo or a compound.", "In all 26 whole reactions that were checked against tabulated enthalpies (of metal halides, carbonyls and RuO₄), all four methods put the way from the gaseous precursor to the film too far uphill, by a mean 1.6 to 1.9 eV a molecule (47% to 57% of the mean size). Their spread doesn't show this error, and how it's shared among the steps is unknown.", "That check is of clean faces. Among spectators only two values were checked, water's binding among O on Ru and CO's barrier to burning among O on Rh (with 0.44 of a layer, against the measured 0.5), and the mean absolute error was 0.18 eV (20% of the mean size) in rev-vdW-DF2, 0.33 (37%) in r²SCAN+rVV10, 0.18 (21%) in optB88-vdW and 0.27 (30%) in RPBE. These are too few for a pass.", "A lower arrangement may exist. A fragment that is no step's reactant has seldom had such a start.", "Of 161 random states and tops on covered faces, a search twice as long from another seed found one lower by over 0.1 eV for 29 (18%), by 1.12 eV at most, and only a higher one for 25. It found one for 1 of the 2 that had none.", "In 14 random cases with no spin in the narrower cells, VASP's r²SCAN+rVV10 gave the saddles' heights over their two ends within 0.008 eV of this program's on average (1.0% of their mean size), and 0.04 eV at worst."], "search": "The learned potential PET-MAD relaxed 56 starts, and then 32 changes to the lowest. The starts brought the free molecule down onto the layer or into a hole in it, or took its poses from the clean face, so a lower form may lie behind a barrier. Some were set aside, as two spectators came within bonding distance (2 starts); it broke up (2 starts); a spectator broke up (1 start). Another learned potential relaxed the lowest again. DFT relaxed 5 of the proposed structures.", "reaction": "RuO4(g) → RuO4*", "its_energy_eV": {"covered": {"rev-vdW-DF2": -3.51, "r²SCAN+rVV10": -4.37, "optB88-vdW": -3.48, "RPBE": -1.08, "range": "3.29 eV, 106% of their mean size (0.89 eV without RPBE)", "signs": "agree"}, "clean": {"rev-vdW-DF2": -4.7, "r²SCAN+rVV10": -5.44, "optB88-vdW": -4.7, "RPBE": -2.85}}, "rise_from_the_clean_face_eV": {"rev-vdW-DF2": 1.19, "r²SCAN+rVV10": 1.07, "optB88-vdW": 1.22, "RPBE": 1.78, "range": "0.71 eV, 54% of their mean size (0.15 eV without RPBE)", "signs": "agree"}, "entrance": "PET-MAD pressed the molecule through the layer onto the slab and lifted it off in several ways, and DFT relaxed only the highest point of the lowest one or two, with the height of its centre held and springs that keep its bonds from stretching far, which can raise it. A point whose layer then moved by over 0.8 Å is passed over, so the easiest way in may be lower. It lay 4.4 Å from the slab, and at -1.02 eV against the free molecule in rev-vdW-DF2. So no clear barrier over the gas was seen, but the potential may hide one further in.", "in_rev-vdW-DF2": {"bonded": "Ru to 3 Ru; O to 2 Ru (×2); O to 1 Ru (×2)", "bonded_on_the_clean_face": "Ru to 3 Ru; O to 3 Ru (×2); O to 1 Ru (×2)", "bonds_to_the_slab_Å": {"Ru1–Ru(s)": [2.46, 2.56, 2.56], "O2–Ru(s)": [2.06, 2.07], "O3–Ru(s)": [2.06, 2.08], "O4–Ru(s)": [1.99], "O5–Ru(s)": [1.99]}, "own_bonds_Å": {"Ru1–O2": 2.04, "Ru1–O3": 2.03, "Ru1–O4": 1.87, "Ru1–O5": 1.87}, "bader_charge_e": -2.2, "bader_charges_e": {"Ru1": 1.22, "O2": -0.89, "O3": -0.89, "O4": -0.82, "O5": -0.82}, "work_function_eV": {"the_layer_alone": 3.14, "with_it": 3.67}, "wavenumbers_cm-1": "133 155 177 197 232 300 330 375 392 404 448 470 498 635 642", "to_the_nearest_spectators_Å": ["O3–N(l) 2.78", "O2–N(l) 2.79", "O5–N(l) 2.89"], "structure_Å": "Ru1 0.00 0.00 1.87; O2 -1.99 0.37 1.60; O3 -0.68 -1.90 1.61; O4 1.76 -0.62 1.93; O5 0.34 1.84 1.93; Ru(s) 1.53 -0.76 -0.04; Ru(s) 0.11 1.71 -0.04; Ru(s) -1.39 -0.80 0.00; Ru(s) -2.54 1.54 0.00; Ru(s) 0.06 -2.96 0.00; N(l) 0.00 -4.56 1.15; N(l) -3.96 2.29 1.15; N(l) 2.78 3.24 1.28"}, "doubts": ["Some of these results are doubtful; see the notes after them."], "notes_on_the_results": {"doubts": ["In rev-vdW-DF2 2 of 5 starts of RuO4* didn't stay as they were. The lowest of those became RuO2* + 2 O*, 0.06 eV above the given state, which may be short-lived.", "In rev-vdW-DF2 3 of 5 starts of RuO4* on the clean face didn't stay as they were. The lowest of those became RuO2* + 2 O*, 0.89 eV below the given state, which may be short-lived.", "On PET-MAD 25 of 64 starts of RuO4* on the clean face broke up, so it may split as it lands. Its state is only the lowest that stayed whole.", "In RuO4* on the clean face one Ru–O bond is 2.38 Å, against another's 1.83, so that ligand has nearly left.", "In RuO4* on the clean face one Ru–O bond is 2.37 Å, against another's 1.83, so that ligand has nearly left."]}, "run_times": ["a search for a fragment's layers with the learned potential PET-MAD (104 atoms): 1,012 s on 16 vCPUs (AMD EPYC).", "anneals by molecular dynamics, and relaxations with a learned potential, and not DFT (80 atoms): 94 s on one shared H100.", "relaxations with a learned potential, and not DFT, 2 runs (80 to 85 atoms): 1 to 2 s each on one shared H100.", "rev-vdW-DF2 relaxation of a slab in our DFT code, 10 runs (80 to 85 atoms): 38 to 268 s each on 16 vCPUs (AMD EPYC, Intel Xeon).", "rev-vdW-DF2 single point on a slab in our DFT code, with a search for lower electronic states, 6 runs (80 to 85 atoms): 19 to 374 s each on 16 vCPUs (AMD EPYC).", "a search for a fragment's poses with the learned potential PET-MAD (69 atoms): 310 s on 16 vCPUs (AMD EPYC).", "a search for a fragment's poses among spectators with the learned potential PET-MAD, 2 runs (85 atoms): 474 to 516 s each on 16 vCPUs (AMD EPYC).", "r²SCAN+rVV10 single point on a slab in our DFT code, with a search for lower electronic states, 4 runs (80 to 85 atoms): 102 to 392 s each on 16 vCPUs (AMD EPYC).", "optB88-vdW single point on a slab in our DFT code, with a search for lower electronic states, 4 runs (80 to 85 atoms): 37 to 267 s each on 16 vCPUs (AMD EPYC).", "RPBE single point on a slab in our DFT code, with a search for lower electronic states, 4 runs (80 to 85 atoms): 26 to 197 s each on 16 vCPUs (AMD EPYC).", "rev-vdW-DF2 force constants of an adsorbate by finite differences in our DFT code (85 atoms): 335 s on 16 vCPUs (AMD EPYC).", "rev-vdW-DF2 relaxation with a molecule's height held in our DFT code, with the learned potential PET-MAD choosing the steps, 2 runs (85 atoms): 261 to 276 s each on 16 vCPUs (AMD EPYC)."]}